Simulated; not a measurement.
{"formula": "Co7Rh3", "space_group": "C2/m", "property": "magnetic ground state among collinear orders", "method": {"name": "r²SCAN", "program": "dft", "known_error": "On metals of V to Ni other than oxides and halides in our tests, it told rightly whether a magnet has a net moment or is an antiferromagnet in 82 of 96, made strong magnets' net moments 14% too large on average, and gave moments to 13 of 22 that have no magnetic order. Its competing phases and elements may have used any of our builds. Put on one zero, their energies agreed within 0.13 meV per atom in nine of ten, but about one magnetic run in fifty ended in another state."}, "notes": ["The moments are spins alone, and a site's is that within a sphere whose radius is about 0.4 of its atom's shortest bond.", "A label such as Co1 counts that element's sites, in the structure's order.", "Moments that are too large can reverse the polarisation's sign, as they do in iron.", "r²SCAN puts the magnetic metals Cr, Fe and Co too low in energy beside many of their compounds, so one that has been made can seem unstable, most of all where that element is among its competing phases.", "In our tests r²SCAN made most magnetic metals' net moments too large, a few by over half. A weak moment can be several times too large, and even a large one may not be real."], "caution": "Some of these results are doubtful; see the notes after them.", "structure": {"cell": {"a": 13.132, "b": 3.654, "c": 5.144, "beta": 102.19}, "sites": [["Co", "2a", 0, 0, 0], ["Co", "4i", 0.2002, 0, 0.5983], ["Co", "4i", 0.4011, 0, 0.6979], ["Co", "4i", 0.4015, 0, 0.1975], ["Rh", "2c", 0, 0, 0.5], ["Rh", "4i", 0.197, 0, 0.1067]], "relaxed_in": "r²SCAN", "starting_structure": "a calculated one from the Alexandria database"}, "values": {"magnetic_order": "ferromagnetic", "kind_of_order_is_decided_in_this_method": true, "net_moment_μB_per_formula_unit": 16.78, "magnetisation_T": 1.62, "site_moments_μB": {"Co1": 2.13, "Co2": 2.14, "Co3": 2.12, "Co4": 2.13, "Rh1": 0.88, "Rh2": 0.92}, "spin_polarisation_at_fermi_level_percent": -63, "list_of_orders": [{"order": "parallel spins", "energy_meV_per_magnetic_atom": 0}, {"order": "spins opposed in none of the Co2–Rh2 pairs at 2.52 Å, none of the Co1–Rh2 pairs at 2.53 Å, none of the Co3–Co4 pairs at 2.53 Å and 1/3 of the Co2–Co3 pairs at 2.57 Å (0.3 to 0.9 μB on Rh)", "energy_meV_per_magnetic_atom": 109}, {"order": "spins opposed in none of the Co2–Rh2 pairs at 2.52 Å, all of the Co1–Rh2 pairs at 2.53 Å, none of the Co3–Co4 pairs at 2.53 Å and none of the Co2–Co3 pairs at 2.57 Å", "energy_meV_per_magnetic_atom": 133}, {"order": "spins opposed in all of the Co2–Rh2 pairs at 2.52 Å, none of the Co1–Rh2 pairs at 2.53 Å, none of the Co3–Co4 pairs at 2.53 Å and 2/3 of the Co2–Co3 pairs at 2.57 Å (0.5 μB on Rh)", "energy_meV_per_magnetic_atom": 188}]}, "ground_state": {"method": "r²SCAN", "program": "dft", "energy_above_hull_meV_per_atom": 28}, "notes_on_the_results": {"notes": ["By their coarse meshes of k-points, the list's energies can be several meV off.", "The polarisation is averaged over about 0.1 eV, and is negative since it favours the minority spin.", "This is the lowest state found from 46 collinear starts. The list's distances and energies, per Co, are from rougher runs with fewer k-points, on the structure relaxed from parallel spins. With the two compared states relaxed and with the full k-points, the best other state lies 98 meV per Co higher. The list leaves out further states, from +199 up.", "The ground state leaves out spin–orbit coupling, which is strong on Rh, and can change or remove the moments, and with them the order and any gap."]}}